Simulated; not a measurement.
{"formula": "LaYRh2In4", "space_group": "Amm2", "property": "orbital make-up of the electronic states", "method": {"name": "r²SCAN, with Löwdin's projections of the states", "program": "our DFT code", "known_error": "In our tests on 61 crystals, our DFT code and VASP agreed within 0.05 eV on a centre and 1 point on a share nine times in ten, but another choice of orbitals often changes a share by 10 to 60% of itself, and typically moves a centre by 0.1 eV, or by 0.3 for an early metal's d and 0.7 for a metal's p."}, "notes": ["Our DFT code projects the states on free atoms' orbitals, made orthogonal by Löwdin's method, and our own script averages over energy, so counts and shares are approximate.", "A shell's centre is the mean energy of the middle 80% of its filled states, over all its element's atoms, and its marks are the means around their 10% and 90% points. Its count includes its share of the bonds, so a formally empty shell has one too.", "Energies are from the Fermi level, and states are counted down to −12 eV, or −17 for La 5d, Y 4d, In 5s and In 5p. A shell may have gaps between its marks, so its centre is a mean and needn't be a level. Weight in a distant band can pull a mark far out, and the centre too.", "Densities of states are of both spins, and are converged to about 5%, except beside narrow peaks and in dips. Those at the Fermi level are averaged over about 0.1 eV, so beside a steep edge they take in its tail.", "The rest of the states lies in shells that aren't named, such as most elements' outer s, or in no orbital, as between the atoms. Most metals' empty p shells aren't projected on, so their neighbours' counts and shares take in part of that weight.", "The d shells of La and Y are wide enough to take in part of the neighbours' states, so their weight in the filled states and at the Fermi level can be too high.", "The f shell of La is empty in the free atom, so its count is mixed in from other states, and its weight in the filled states and at the Fermi level depends much on the projection.", "These states are calculated without spin–orbit coupling, which would split In 5p."], "values": {"filled_shells": {"La 5d": {"electrons_per_atom": 2.2, "centre_eV": -2.66, "lower_mark_eV": -6.2, "upper_mark_eV": -0.5}, "La 4f": {"electrons_per_atom": 0.2, "centre_eV": -1.76, "lower_mark_eV": -3.6, "upper_mark_eV": -0.4}, "Y 4d": {"electrons_per_atom": 1.9, "centre_eV": -2.5, "lower_mark_eV": -6.1, "upper_mark_eV": -0.4}, "Rh 4d": {"electrons_per_atom": 8.4, "centre_eV": -2.36, "lower_mark_eV": -3.7, "upper_mark_eV": -1.2}, "In 5s": {"electrons_per_atom": 1.0, "centre_eV": -6.12, "lower_mark_eV": -8.1, "upper_mark_eV": -2.4}, "In 5p": {"electrons_per_atom": 2.1, "centre_eV": -2.85, "lower_mark_eV": -6.4, "upper_mark_eV": -0.6}}, "states_at_the_fermi_level_per_eV_per_atom": 0.44, "mean_states_per_eV_per_atom_in_ranges_from_the_fermi_level": {"−1.5 to 0 eV": 0.58, "−0.3 to 0 eV": 0.46, "0 to 0.3 eV": 0.46, "0 to 1.5 eV": 0.47}, "shares_at_the_fermi_level_percent": {"In 5p": 36, "Rh 4d": 18, "Y 4d": 17, "La 5d": 14, "In 5s": 5, "La 4f": 2, "the rest": 8}, "states_at_the_fermi_level_per_eV_per_atom_of_its_element": {"La 5d": 0.5, "La 4f": 0.065, "Y 4d": 0.58, "Rh 4d": 0.31, "In 5s": 0.048, "In 5p": 0.32}}, "structure": {"cell": {"a": 7.996, "b": 4.447, "c": 10.103}, "sites": [["La", "2a", 0, 0, 0], ["Y", "2b", 0.5, 0, 0.1288], ["Rh", "2a", 0, 0, 0.2686], ["Rh", "2b", 0.5, 0, 0.8479], ["In", "4c", 0.2058, 0, 0.7094], ["In", "4c", 0.306, 0, 0.4149]], "relaxed_in": "r²SCAN", "starting_structure": "a calculated one from the Open Quantum Materials Database"}, "ground_state": {"method": "r²SCAN", "program": "our DFT code", "energy_above_hull_meV_per_atom": 7, "magnetic_order": "none"}, "notes_on_the_results": {"notes": ["Within 1.5 eV of the Fermi level the density of states, per eV and atom and averaged over about 0.1 eV, is highest (0.85) at the upper end of that range. Within 1.5 eV of the Fermi level it is lowest (0.26) at +1.05 eV."]}, "run_times": {"this_property": ["Our DFT code, r²SCAN single point with density of states (8 atoms, 405 k-points, 2,304-point k-mesh for the density of states): 48 s on 16 vCPUs (AMD EPYC)."]}}